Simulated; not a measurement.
{"formula": "TiVO3", "space_group": "R-3", "property": "phonon spectrum", "method": {"name": "harmonic phonons by finite displacements in r²SCAN+U", "program": "The DFT code for the forces and phonopy 4.13 for the interpolation, with our own scripts for the force constants and sums", "known_error": "In our tests of r²SCAN on magnetic insulators, mostly with a U, the highest optical frequency at Γ, without any longitudinal shift, was typically 1% from the measured one and at worst 35% (17 crystals), and the entropy, which lacks the spins' part, up to 22% too low (4)."}, "notes": ["The force constants are from frozen waves at 8 distinct wavevectors, on a superlattice that is at least 15 Å across.", "The LO–TO splitting is from Born charges and ε∞ found by perturbation theory with PBEsol+U, on the crystal as relaxed in PBEsol+U, with a U of 2.4 eV on V, so the longitudinal modes and the highest frequency are less sure than the rest.", "The optical frequencies at Γ are without the shift of the longitudinal modes.", "The sums over the modes are given whether or not the crystal survives to each temperature, and leave out anharmonicity, thermal expansion and the spins' part.", "An instability between the calculated wavevectors could be missed, as could a weak one to a uniform strain.", "The Debye temperature is that of a Debye spectrum with the same mean frequency, and can lie far from the usual one, which rests on the sound waves.", "The dispersion's lines are in the reciprocal axes of the conventional cell, and run from Γ up to the wave that doubles the primitive cell. A point with * is interpolated, which is least sure for the lowest branches, and can make a real mode imaginary. At ζ = 0 the longitudinal modes have their shift for that direction.", "Wavevectors q are in the reciprocal axes of the conventional cell.", "The remaining notes are on the crystal's structure and ground state.", "In our tests on oxides, the gap in r²SCAN with a U missed measured ones by 0.5 eV on average, and was about as often too wide as too narrow.", "r²SCAN+U can choose the wrong magnetic order, or give one to a crystal that really has none."], "structure": {"cell": {"a": 5.081, "c": 14.081}, "sites": [["Ti", "6c", 0, 0, 0.1466], ["V", "6c", 0, 0, 0.3465], ["O", "18f", 0.0177, 0.3162, 0.7542]], "relaxed_in": "r²SCAN+U (U = 1.4 eV on Ti and 1 eV on V)", "starting_structure": "a calculated one from the Materials Project"}, "values": {"has_imaginary_modes": false, "highest_frequency_cm-1": 692, "optical_frequencies_at_gamma_cm-1": [210, 240, 240, 245, 263, 263, 297, 297, 337, 338, 338, 357, 357, 366, 380, 430, 430, 462, 464, 464, 475, 570, 570, 602, 602, 624, 634], "highest_longitudinal_frequency_at_gamma_cm-1": 677, "frequencies_at_zone_boundary_cm-1": {"q = (1/2, 0, 1/2)": [125, 155, 164, 175, 201, 208, 269, 270, 281, 289, 306, 308, 314, 334, 347, 361, 389, 394, 432, 445, 452, 453, 480, 499, 556, 579, 617, 628, 657, 692], "q = (0, 1/2, 1)": [139, 149, 179, 186, 209, 221, 223, 234, 267, 273, 277, 308, 340, 346, 364, 364, 393, 396, 423, 454, 458, 464, 485, 489, 576, 594, 601, 624, 647, 655], "q = (0, 0, 3/2)": [160, 160, 161, 161, 194, 209, 250, 250, 252, 253, 320, 320, 333, 333, 369, 371, 371, 381, 429, 429, 464, 464, 471, 554, 556, 556, 613, 613, 616, 691]}, "dispersion_cm-1": {"(ζ, 0, 0)": {"ζ = 0": [0, 0, 0, 210, 240, 240, 245, 263, 277, 297, 297, 337, 338, 357, 357, 366, 378, 380, 430, 462, 464, 464, 469, 475, 570, 602, 602, 624, 634, 677], "ζ = 3/4": [118, 127, 183, 193, 203, 213, 234, 244, 263, 292, 306, 315, 327, 337, 357, 365, 383, 398, 428, 439, 457, 459, 479, 521, 554, 575, 608, 622, 633, 687], "ζ = 3/2": [139, 149, 179, 186, 209, 221, 223, 234, 267, 273, 277, 308, 340, 346, 364, 364, 393, 396, 423, 454, 458, 464, 485, 489, 576, 594, 601, 624, 647, 655]}, "(ζ, ζ, 0)": {"ζ = 0": [0, 0, 0, 210, 240, 240, 245, 263, 277, 297, 297, 337, 338, 357, 357, 366, 378, 380, 430, 462, 464, 464, 469, 475, 570, 602, 602, 624, 634, 677], "ζ = 1/3*": [127, 161, 172, 175, 200, 211, 231, 255, 287, 291, 297, 317, 321, 341, 346, 372, 388, 390, 427, 446, 458, 464, 478, 481, 566, 595, 615, 627, 658, 666], "ζ = 1/2": [139, 149, 179, 186, 209, 221, 223, 234, 267, 273, 277, 308, 340, 346, 364, 364, 393, 396, 423, 454, 458, 464, 485, 489, 576, 594, 601, 624, 647, 655]}, "(0, 0, ζ)": {"ζ = 0": [0, 0, 0, 210, 240, 240, 245, 263, 263, 297, 297, 338, 338, 345, 357, 357, 369, 380, 430, 430, 462, 464, 464, 536, 570, 570, 602, 602, 624, 677], "ζ = 3/4*": [83, 83, 130, 204, 219, 219, 235, 251, 251, 315, 315, 327, 333, 333, 358, 365, 365, 385, 429, 429, 464, 464, 468, 544, 563, 563, 608, 608, 619, 685], "ζ = 3/2": [160, 160, 161, 161, 194, 209, 250, 250, 252, 253, 320, 320, 333, 333, 369, 371, 371, 381, 429, 429, 464, 464, 471, 554, 556, 556, 613, 613, 616, 691]}}, "density_of_states": {"bin_width_cm-1": 40, "percent_of_modes": [0, 1, 2, 5, 7, 9, 7, 10, 10, 10, 4, 12, 4, 1, 6, 8, 4, 2]}, "mean_frequency_cm-1": 378, "mean_frequency_by_element_cm-1": {"Ti": 306, "V": 259, "O": 441}, "debye_temperature_of_the_mean_frequency_K": 725, "widest_gap_cm-1": 18, "branch_groups": [{"branches": 18, "range_cm-1": [0, 402], "kinetic_energy_percent": {"O": 42, "V": 31, "Ti": 27}}, {"branches": 12, "range_cm-1": [420, 692], "kinetic_energy_percent": {"O": 87}}], "zero_point_energy_meV_per_atom": 70.2, "vibrational_free_energy_meV_per_atom": {"50 K": 70, "100 K": 70, "200 K": 63, "298 K": 50, "600 K": -25, "1000 K": -180}, "vibrational_entropy_J_per_K_mol_atoms": {"50 K": 0.4, "100 K": 2.5, "200 K": 9.4, "298 K": 16.0, "600 K": 30.9, "1000 K": 43.0}, "isochoric_heat_capacity_J_per_K_mol_atoms": {"50 K": 1.2, "100 K": 5.8, "200 K": 14.3, "298 K": 18.8, "600 K": 23.1, "1000 K": 24.2}, "isochoric_specific_heat_at_298_K_J_per_g_K": 0.639, "mean_on_site_force_constant_N_per_m": {"Ti": 328, "V": 226, "O": 202}, "rms_displacement_along_one_axis_at_298_K_Å": {"Ti": 0.062, "V": 0.061, "O": 0.071}, "rms_displacement_along_one_axis_at_0_K_Å": {"Ti": 0.039, "V": 0.038, "O": 0.053}, "rms_displacement_by_axis_at_298_K_Å": {"Ti": {"c": 0.063, "perpendicular to c": 0.062}, "V": {"c": 0.059, "perpendicular to c": 0.062}, "O": {"c": 0.072, "perpendicular to c": 0.07}}}, "ground_state": {"method": "r²SCAN+U", "program": "dft", "energy_above_hull_meV_per_atom": 0, "magnetic_order": "antiferromagnetic"}, "notes_on_the_results": {"notes": ["The zone's boundary is listed only where a wave doubles the cell. The softest mode there has 70% of its kinetic energy on Ti, 18% on O and 12% on V, and moves the atoms mostly perpendicular to c. Ti moves furthest.", "The forces are those of its calculated antiferromagnetic order at 0 K."]}, "run_times": {"this_property": ["r²SCAN+U single point, 108 runs (spin-polarised): from 8 s (20 atoms, 128 k-points) to 2.2 min (80 atoms, 32 k-points) on 16 vCPUs (AMD EPYC), summing to 2.3 h.", "PBEsol+U single point (20 atoms, 49 k-points, spin-polarised): 12 s on 4 vCPUs (AMD EPYC).", "PBEsol+U single point, 2 runs (20 atoms, spin-polarised): 7 s (242 k-points) and 10 s (256 k-points) on 16 vCPUs (AMD EPYC).", "PBEsol+U relaxation (20 atoms, 100 k-points, spin-polarised, 7 steps): 15 s on 16 vCPUs (AMD EPYC).", "PBEsol+U single point with band energies, 2 runs (20 atoms, 242 k-points, spin-polarised): 13 s (bands at 41 k-points) and 17 s (bands at 119 k-points) on 16 vCPUs (AMD EPYC).", "PBEsol+U DFPT permittivity and Born charges with their ground state (20 atoms, 108 k-points, 256-point k-mesh for the field's response in a reduced basis, spin-polarised): 5.3 min on 16 vCPUs (AMD EPYC).", "phonopy, phonon spectrum and thermal properties from given force constants (10 atoms): 7 s on 4 vCPUs (AMD EPYC).", "phonopy, phonon density of states from given force constants (10 atoms): 5 s on 4 vCPUs (AMD EPYC).", "phonopy, phonon dispersion from given force constants (10 atoms): 2 s on 4 vCPUs (AMD EPYC).", "Together these used 38 vCPU-hours."]}}